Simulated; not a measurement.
{"formula": "HfCoGe", "space_group": "Pnma", "property": "Bader charges", "method": {"name": "r²SCAN, with Bader's analysis of the density", "program": "our DFT code", "known_error": "In our tests on over 100 crystals, our DFT code's and VASP's mean charges of an element differed by 0.01 e in the median, and by about 0.3 e at most, in perchlorates, where our DFT code's match a calculation with all the electrons."}, "notes": ["A Bader charge is not an oxidation state: in a salt it's usually smaller, and in an alloy it also counts how the atoms share the space.", "Our own script averages the atoms' charges, and gives any maximum of the density on a bond between two like atoms of a non-metal or metalloid to those atoms.", "Electrons between the atoms, as in an electride, count as an atom's unless the density has a maximum there.", "The values leave out spin–orbit coupling.", "The remaining notes are on the crystal's structure and ground state.", "r²SCAN can give a metal moments that are too large, or that the real one lacks, and can choose the wrong order."], "caution": "The crystal's structure or ground state is in some doubt; see the notes after the results.", "values": {"mean_charges_e": {"Hf": 1.6, "Co": -0.56, "Ge": -1.03}, "mean_basin_volumes_Å3": {"Hf": 13.7, "Co": 13.7, "Ge": 17.9}}, "structure": {"cell": {"a": 6.437, "b": 3.98, "c": 7.08}, "sites": [["Hf", "4c", 0.0019, 0.25, 0.2016], ["Co", "4c", 0.1523, 0.25, 0.5645], ["Ge", "4c", 0.2766, 0.25, 0.8935]], "relaxed_in": "r²SCAN", "starting_structure": "a calculated one from the Materials Project"}, "ground_state": {"method": "r²SCAN", "program": "our DFT code", "energy_above_hull_meV_per_atom": 0, "magnetic_order": "ferromagnetic"}, "notes_on_the_results": {"notes": ["The remaining notes are on the crystal's structure and ground state.", "Learned potentials relaxed some other structures of this formula and put them higher, and DFT didn't calculate them, so one may still be lower."]}, "run_times": {"this_property": ["Our DFT code, r²SCAN single point with Bader charges (12 atoms, 540 k-points, spin-polarised): 78 s on 16 vCPUs (AMD EPYC)."]}}